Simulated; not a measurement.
{"material": "amorphous Si₀.₉Y₀.₁O₁.₉₅ on GaN", "family": "amorphous insulators on GaN and silicon carbide", "design": {"channel": "GaN", "host": "Si", "guest": "Y", "share": 0.1, "nitrogen": 0}, "what": "band alignment of amorphous Si₀.₉Y₀.₁O₁.₉₅ on GaN(0001)", "method": "The line-up is the mean of 10 stacks in r²SCAN, and the insulator's edges are the median of 6 vibrating cells in dielectric-dependent PBE0. All were quenched with the learned potential PET-MAD. The channel's edges are HSE06's, with spin–orbit coupling. The code is our DFT code, but for the channel's lattice and spin–orbit shift and the permittivity, which are VASP's. The interfaces are abrupt, with no interlayer. A stack has a gap if r²SCAN gives it over 0.3 eV at its one k-point. The others are averaged in, and the barriers are unsound if they are the majority. The optical permittivity is from r²SCAN in VASP.", "check_against_measurements": {"summary": "Barriers for holes were compared with 18 photoemission values from three groups, mostly of simple oxides on GaN. A change of insulator within one group's values was 0.63 eV off, against 1.03 eV for predicting no change, but among the metal oxides alone it was hardly better than predicting no change. Barriers for electrons failed the same check (1.6 eV off, no better than no change), and oxynitrides, the interface's own dipole and the other properties are unchecked.", "properties": {"barrier for holes": {"bar": "missed, with an error in a change of 0.63 eV, where 0.5 was allowed and predicting no change gives 1.03", "least_change_taken_as_resolved": "0.65 eV"}}, "failed": {"barrier for electrons": "an error in a change of 1.63 eV, against a bar of 0.50 and 1.60 for predicting no change"}}, "known_limit": "Against 12 measured cases on GaN and SiC, ten of this method's conduction edges were within about 0.8 eV, as often high as low. MgO's was about 3 eV too low, and that of an oxide of Al and Ti 1.5 eV too high. So a change in the barrier for electrons between insulators was no better than predicting none.", "caveats": ["By our own rule, a cell is partly crystallised if its cations' strongest Bragg peak is over half a perfect crystal's. Glassy ones have 0.15 to 0.4 of it, and some lie between.", "The hybrid's gaps of these glasses can miss those of real films by about 2 eV either way. Silica's is 9.9 eV against a measured 8.9 (Afanas'ev and Stesmans, 2000), and MgO's barriers on GaN are 2.3 eV for holes and 0.1 for electrons, against a measured 1.2 and 2.8 (Supardan and colleagues, 2019)."], "against_photoemission": "This very pair wasn't compared. In the check's SiO₂ on GaN, the barrier for holes is within 0.1 eV of the median of 2 series of measurements (whose values span 1.2 eV). This design may miss by another amount.", "percent_of_stacks_with_a_gap": 80.0, "channel_gap_ev": 3.154, "values": {"electron_barrier_ev": 3.755, "hole_barrier_ev": 1.948, "insulator_gap_ev": 8.857, "density_g_cm3": 2.461, "optical_permittivity": 2.251}, "standard_errors_of_sampling": {"electron_barrier_ev": 0.301, "hole_barrier_ev": 0.247, "insulator_gap_ev": 0.331, "density_g_cm3": 0.036, "optical_permittivity": 0.026}, "partly_crystallised_but_counted_with_the_rest": {"stacks": "0 of 10", "cells_of_the_glass": "0 of 6"}, "definitions": "The barrier for holes is the channel's valence edge less the insulator's, and that for electrons is the insulator's conduction edge less the channel's. By our own rule, the glass's valence edge passes over one filled level for every 20 anions, which in oxides usually puts it 0.2 to 0.7 eV under the highest, and with nitrogen can put it further. Its conduction edge passes over up to as many empty levels that are spread over fewer than ten atoms.", "run_times": ["r²SCAN and HSE06 on the channel's crystal in our DFT code (4 atoms): 11 s on 16 vCPUs (Intel Xeon).", "melt, quench and vibrations of the glass with PET-MAD, 6 runs (115 atoms): 2,351 to 2,452 s each on 4 vCPUs (AMD EPYC).", "r²SCAN relaxation of the glass in our DFT code, 6 runs (115 atoms): 103 to 440 s each on 16 vCPUs (AMD EPYC).", "levels of the glass in our DFT code, once with HSE06 and twice with dielectric-dependent PBE0, 6 runs (115 atoms): 226 to 365 s each on 16 vCPUs (AMD EPYC).", "melt and quench of the insulator on the channel with PET-MAD, 10 runs (295 atoms): 897 to 1,769 s each on 16 vCPUs (AMD EPYC, Intel Xeon).", "r²SCAN relaxation of the stack in our DFT code, 10 runs (385 atoms): 435 to 673 s each on 16 vCPUs (AMD EPYC, Intel Xeon)."]}